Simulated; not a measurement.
{"formula": "CdO", "space_group": "Pm-3m", "property": "Seebeck coefficient against doping and temperature", "of": {"carriers": "electrons"}, "method": {"name": "Boltzmann equation at a constant relaxation time, on r²SCAN's bands with spin–orbit coupling", "program": "The DFT code and BoltzTraP2 26.3.1", "known_error": "In our tests on six undoped semimetals at 300 K, it had the wrong sign in four, and missed the measured coefficients by 9 to 177 μV/K. In later tests with the DFT code on ScAs and WSi₂, whose bands overlap by over 1 eV, it had the right signs, and missed their small coefficients by up to 7 μV/K. Our only test on a doped crystal whose bands overlap by over 0.1 eV in r²SCAN was Cu₃SbSe₄, which is really a semiconductor, and there it missed measured coefficients by up to 340 μV/K."}, "notes": ["Each mass is that of one parabolic band with as many electrons and the same conductivity or Seebeck coefficient. Those are of the electrons alone, and count the undoped crystal's own among them.", "While one sign of carrier conducts, the coefficient depends on how the relaxation time changes with energy, and not on its length. The second set of values has scattering in proportion to the density of states, which in doped crystals missed measurements by more, nearly always falling short, and sometimes had the wrong sign. Among undoped semimetals it had the measured sign in CoSi, NbP, NbAs, TaAs and ScAs, but on r²SCAN's bands not in Fe₂VAl.", "Doping only moves the Fermi level in the static crystal's bands, which is crude at 10²¹ per cm³. Phonon drag and polarons are left out, and whether the crystal can be so doped or so heated isn't calculated."], "caution": "Some of these results are doubtful; see the notes after them.", "structure": {"cell": {"a": 2.889}, "sites": [["Cd", "1a", 0, 0, 0], ["O", "1b", 0.5, 0.5, 0.5]], "relaxed_in": "r²SCAN", "starting_structure": "a calculated one from the Materials Cloud three-dimensional crystals database, as copied in the data set Massive Atomic Diversity"}, "values": {"net_doping_per_cm3": [1e+18, 1e+19, 1e+20, 1e+21], "seebeck_coefficient_microvolt_per_K": {"300 K": [13, 12, 1, null], "600 K": [11, 9, -2, null], "900 K": [5, 4, -6, null]}, "seebeck_coefficient_with_scattering_by_density_of_states_microvolt_per_K": {"300 K": [-110, -106, -68, null], "600 K": [-53, -52, -36, null], "900 K": [-36, -35, -27, null]}, "conductivity_over_relaxation_time_1e18_per_ohm_m_s": {"300 K": [25, 25, 25, null], "600 K": [29, 29, 29, null], "900 K": [34, 34, 34, null]}, "undoped_seebeck_coefficient_microvolt_per_K": {"300 K": 13, "600 K": 11, "900 K": 6}, "undoped_seebeck_coefficient_with_scattering_by_density_of_states_microvolt_per_K": {"300 K": -110, "600 K": -53, "900 K": -36}, "undoped_conductivity_over_relaxation_time_1e18_per_ohm_m_s": {"300 K": 25, "600 K": 29, "900 K": 34}, "undoped_carriers_of_each_sign_per_cm3": {"300 K": 1.6e+20, "600 K": 1.9e+20, "900 K": 2.4e+20}, "fermi_level_above_the_conduction_band_bottom_eV": {"300 K": [0.96, 0.96, 0.99, null], "600 K": [1.03, 1.04, 1.06, null], "900 K": [1.12, 1.12, 1.15, null]}, "conductivity_mass_in_electron_masses": {"300 K": [0.19, 0.19, 0.2, null], "600 K": [0.21, 0.21, 0.21, null], "900 K": [0.22, 0.22, 0.23, null]}, "seebeck_mass_in_electron_masses": {"300 K": [0.13, 0.13, 0.14, null], "600 K": [0.14, 0.14, 0.15, null], "900 K": [0.15, 0.15, 0.16, null]}, "highest_power_factor_over_relaxation_time_1e10_W_per_m_K2_s": {"300 K": 0.45, "600 K": 1.7, "900 K": 3.6}, "doping_at_that_power_factor_per_cm3": {"300 K": 4e+20, "600 K": 5e+20, "900 K": 5e+20}, "seebeck_coefficient_at_that_power_factor_microvolt_per_K": {"300 K": -10, "600 K": -19, "900 K": -27}, "overlap_of_these_bands_eV": 0.96}, "ground_state": {"method": "r²SCAN", "program": "dft", "energy_above_hull_meV_per_atom": 424, "magnetic_order": "none"}, "notes_on_the_results": {"notes": ["The undoped crystal's own electrons and holes change the coefficient by 10 μV/K or more up to 10²⁰ per cm³ at 300 K, up to 10²⁰ at 600 K and up to 10²⁰ at 900 K, and the second set's often at heavier doping and lower temperature too. Those values, of which some even have their sign reversed, hang on the overlap, and on giving electrons and holes the same relaxation time. r²SCAN can close a real gap. HSE06 gives these bands no gap.", "The bands have an overlap of 0.96 eV, against an overlap of 0.94 eV without spin–orbit coupling. A narrow gap or an overlap can change much with the method, and these results with it.", "Within 0.3 eV of their bottom, the conduction bands have minima at Γ (one valley).", "BoltzTraP2 interpolated the bands from 616 k-points that symmetry leaves distinct, and misses further points in and around the overlap by about 1 meV.", "If the real crystal has a gap, even HSE06 may leave it too narrow or closed, since the structure was relaxed without one, which can move the bonds that set it.", "The undoped values hang on the overlap, and the coefficient above all on the assumption that electrons and holes have the same relaxation time. At 300, 600 and 900 K the two sets disagree even in its sign, so the bands alone don't settle it.", "A null Seebeck coefficient at one doping is where the Fermi level would lie over 0.5 eV beyond the overlap, which wasn't calculated.", "The highest power factor is sought among the dopings of 10¹⁷ to 10²¹ per cm³ that give the coefficient the carriers' own sign, and leave the Fermi level within 0.5 eV of the overlap. At 600 and 900 K it is still rising at one of those limits. At 300, 600 and 900 K its coefficient is under 100 μV/K in size, so the carriers' own conduction of heat would leave a poor thermoelectric.", "The remaining notes are on the crystal's structure and ground state.", "The crystal lies 424 meV per atom above another structure of this formula, a measured one (COD 9006671) in space group Fm-3m."]}, "run_times": {"this_property": ["r²SCAN+SOC single point with band energies, 4 runs (2 atoms, 2,048 k-points): from 6 s (bands at 70 k-points) to 10 s (bands at 278 k-points) on 4 vCPUs (AMD EPYC), summing to 32 s.", "BoltzTraP2, band interpolation and Boltzmann transport (2 atoms, 4 bands, 616 irreducible k-points): 72 s on 4 vCPUs (AMD EPYC).", "BoltzTraP2, band interpolation and search for valleys (2 atoms, 4 bands, 616 irreducible k-points): 76 s on 4 vCPUs (AMD EPYC).", "Together these used 12 vCPU-minutes."]}}